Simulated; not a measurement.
{"formula": "LaV3O9", "space_group": "P2_1/m", "property": "band gap under pressure", "method": {"name": "r²SCAN, from cells of slightly less and more volume with the shape and atoms relaxed, at 0 K", "program": "dft", "known_error": "In our tests of r²SCAN on nine mostly stiff crystals without moments, the gap's dE/d ln V was on average 1.0 eV from the measured one and its dE/dP 7 meV per GPa, though a soft crystal's error per GPa can be many times that."}, "notes": ["The remaining notes are on the crystal's structure and ground state.", "In our tests on thirteen oxides of pentavalent V, the gap in r²SCAN was from 13% narrower than the measured one to 30% wider, and more often wider."], "caution": "Some of these results are doubtful; see the notes after them.", "values": {"gap_slope_with_pressure_meV_per_GPa": 4.6, "gap_slope_with_log_volume_eV": -0.28, "least_direct_gap_slope_with_log_volume_eV": 0.29, "hydrostatic_bulk_modulus_GPa": 61.0}, "structure": {"cell": {"a": 4.973, "b": 9.49, "c": 7.44, "beta": 100.25}, "sites": [["La", "2e", 0.0787, 0.25, 0.0011], ["V", "2e", 0.7359, 0.25, 0.3488], ["V", "4f", 0.4439, 0.5725, 0.3011], ["O", "2e", 0.0656, 0.25, 0.3534], ["O", "2e", 0.6143, 0.25, 0.125], ["O", "2e", 0.7168, 0.25, 0.723], ["O", "4f", 0.2225, 0.009, 0.1443], ["O", "4f", 0.2821, 0.1097, 0.7816], ["O", "4f", 0.3881, 0.5925, 0.5598]], "relaxed_in": "r²SCAN", "starting_structure": "a calculated one from the Materials Project"}, "ground_state": {"method": "r²SCAN", "program": "dft", "energy_above_hull_meV_per_atom": 14, "band_gap_eV": 2.93, "magnetic_order": "none"}, "notes_on_the_results": {"notes": ["With 2% less and more volume (steps of 0.02 in ln V), and the shape and atoms relaxed, the pressure changes by +1.21 and −1.23 GPa, which is a bulk modulus of 61.0 GPa. Each 1% of volume changes a by 0.63%, b by 0.19% and c by 0.09%, and the angles too.", "The r²SCAN gap changes by +4 meV when squeezed and by −7 meV when stretched, so dE/d ln V is −0.28 eV and dE/dP is 4.6 meV per GPa.", "The least direct gap changes by −7 meV when squeezed and by +5 meV when stretched, so its dE/d ln V is 0.29 eV and its dE/dP is −4.7 meV per GPa.", "A slope of under 1 eV in the volume is within the method's error, so even its sign is unsure."]}, "run_times": {"this_property": ["r²SCAN relaxation in a fixed cell, 7 runs (26 atoms, 120 k-points): from 28 s (3 steps) to 4.1 min (9 steps) on 16 vCPUs, summing to 12 min.", "r²SCAN single point with band energies, 3 runs (26 atoms, bands at 79 k-points): from 9 s (24 k-points) to 20 s (36 k-points) on 16 vCPUs, summing to 40 s.", "Together these used 3.3 vCPU-hours."]}}